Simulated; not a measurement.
{"formula": "LaOS", "space_group": "Cmce", "property": "band gap under pressure", "method": {"name": "r²SCAN, from cells of slightly less and more volume with the shape and atoms relaxed, at 0 K", "program": "dft", "known_error": "In our tests of r²SCAN on nine mostly stiff crystals without moments, the gap's dE/d ln V was on average 1.0 eV from the measured one and its dE/dP 7 meV per GPa, though a soft crystal's error per GPa can be many times that."}, "notes": ["The remaining notes are on the crystal's structure and ground state.", "The gap in r²SCAN is typically 20 to 30% too narrow, by our tests."], "caution": "Some of these results are doubtful; see the notes after them.", "structure": {"cell": {"a": 13.27, "b": 5.95, "c": 5.945}, "sites": [["La", "8d", 0.1612, 0, 0], ["O", "8e", 0.25, 0.2442, 0.25], ["S", "8f", 0, 0.1247, 0.625]], "relaxed_in": "r²SCAN", "starting_structure": "a calculated one from the Materials Project"}, "values": {"gap_slope_with_pressure_meV_per_GPa": 7.8, "gap_slope_with_log_volume_eV": -0.72, "least_direct_gap_slope_with_log_volume_eV": -1.18, "hydrostatic_bulk_modulus_GPa": 92.5}, "ground_state": {"method": "r²SCAN", "program": "dft", "energy_above_hull_meV_per_atom": 0, "band_gap_eV": 1.83, "magnetic_order": "none"}, "notes_on_the_results": {"notes": ["With 2% less and more volume (steps of 0.02 in ln V), and the shape and atoms relaxed, the pressure changes by +1.93 and −1.77 GPa, which is a bulk modulus of 92.5 GPa. Each 1% of volume changes a by 0.42%, b by 0.29% and c by 0.29%.", "The r²SCAN gap changes by +14 meV when squeezed and by −15 meV when stretched, so dE/d ln V is −0.72 eV and dE/dP is 7.8 meV per GPa.", "The least direct gap changes by +23 meV when squeezed and by −25 meV when stretched, so its dE/d ln V is −1.18 eV and its dE/dP is 12.7 meV per GPa.", "A slope of under 1 eV in the volume is within the method's error, so even its sign is unsure.", "The remaining notes are on the crystal's structure and ground state.", "The crystal's relaxation began in space group Pbcm with 24 atoms in the primitive cell, and ended within 0.03 Å of the higher symmetry of space group Cmce."]}, "run_times": {"this_property": ["r²SCAN relaxation in a fixed cell, 6 runs (12 atoms, 200 k-points): from 8 s (1 step) to 14 s (3 steps) on 16 vCPUs, summing to 67 s.", "r²SCAN single point with band energies, 3 runs (12 atoms, 36 k-points, bands at 38 k-points): 15 to 16 s each on 4 vCPUs (AMD EPYC), summing to 47 s.", "Together these used 21 vCPU-minutes."]}}